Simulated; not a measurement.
{"formula": "Ga2SbP", "space_group": "I-42d", "property": "surface energy and band edges", "of": {"face": "(1 0 1)", "terminations": ["half a plane of Sb, with Ga at 0.65 Å beneath it as cut", "half a plane of Sb, with Ga at 0.84 Å beneath it as cut"]}, "method": {"name": "r²SCAN on a slab, with HSE06 for the band edges that are marked so", "program": "dft", "known_error": "In our tests on ten faces, ionisation energies were on average 0.4 eV off in HSE06 and 0.8 in r²SCAN, and up to 1.1 and 1.7 too low (MgO), and seven faces' affinities 0.3 and 0.4 eV off on average, and up to 0.9 and 1.2; the surface energy is untested."}, "notes": ["The band edges are the crystal's own, and leave out the face's states in the gap, which either side may hold.", "The cut leaves half of one plane on each side, and a face that ends in a whole plane can have very different values.", "The cut breaks 8.0 Ga–Sb (2.63 Å) and 2.7 Ga–P (2.38 Å) bonds per nm², for the two new faces together.", "The slab's two sides differ, so its energy and stress are their means, and any pair of numbers is in the order of the terminations.", "The slab is bare and stoichiometric. A learned potential (PET-OMat) chose its cut and starting positions, from which r²SCAN relaxed it, with its middle held. A reconstruction may have been missed.", "The remaining notes are on the crystal's structure and ground state.", "The gap in r²SCAN is typically 20 to 30% too narrow, by our tests.", "With spin–orbit coupling a gap in r²SCAN is usually too narrow, so it needn't be nearer the real one than the gap without."], "caution": "Some of these results are doubtful; see the notes after them.", "structure": {"cell": {"a": 5.795, "c": 11.494}, "sites": [["Ga", "8d", 0.2872, 0.25, 0.125], ["Sb", "4a", 0, 0, 0], ["P", "4b", 0, 0, 0.5]], "relaxed_in": "r²SCAN", "starting_structure": "a calculated one from the Alexandria database", "slab": {"atoms": 64, "thickness_A": 20.7, "surface_cell": {"a": 5.8, "b": 12.87, "gamma": 90.0}}}, "values": {"mean_surface_energy_J_per_m2": 0.87, "ionisation_energy_eV": [4.69, 4.58], "electron_affinity_eV": [3.45, 3.35], "ionisation_energy_hse06_eV": [4.84, 4.72], "electron_affinity_hse06_eV": [3.24, 3.12], "empty_surface_states_below_conduction_bottom_eV": 0.26, "mean_tensile_surface_stress_averaged_over_directions_N_per_m": 1.3, "outer_atoms_move_out_from_slab_middle_A": [{"Sb": -0.04}, {"Sb": -0.14}]}, "ground_state": {"method": "r²SCAN", "program": "dft", "energy_above_hull_meV_per_atom": 37, "magnetic_order": "none"}, "notes_on_the_results": {"notes": ["Relaxing forms new Sb–P bonds of 2.64 Å.", "It moves Ga atoms by up to 1.3 Å, so the values are of a face that has rearranged, and may no longer end as it was cut.", "The values leave out spin–orbit coupling, which takes the crystal's gap from 1.23 to 1.13 eV, and can move both band edges.", "Another cut of this face gives 1.01 J/m², as the mean of its two sides.", "Another cut of this face gives 0.95 J/m²."]}, "run_times": {"this_property": ["The learned potential PET-OMat, first guess at the structure, which DFT may not use (8 atoms): 10 s on 4 vCPUs (AMD EPYC).", "The learned potential PET-OMat, screening and relaxations of candidate slabs, 4 runs (at most 128 atoms): from 47 s (1 face) to 3.3 min (13 faces) on 16 vCPUs, summing to 6.1 min.", "r²SCAN relaxation in a fixed cell, 11 runs (cell with vacuum): from 18 s (32 atoms, 9 k-points, 4 steps) to 1.8 min (48 atoms, 6 k-points, 15 steps) on 16 vCPUs (AMD EPYC), summing to 10 min.", "r²SCAN single point, 11 runs: from 6 s (8 atoms, 54 k-points) to 2.4 min (8 atoms, 1,040 k-points) on 4 vCPUs (AMD EPYC), summing to 6.3 min.", "r²SCAN single point, 16 runs: from 16 s (48 atoms, 3 k-points, cell with vacuum) to 4.4 min (64 atoms, 50 k-points, cell with vacuum) on 16 vCPUs (AMD EPYC), summing to 16 min.", "r²SCAN single point with band energies, 4 runs (cell with vacuum): from 55 s (32 atoms, 25 k-points, bands at 28 k-points) to 2.2 min (64 atoms, 15 k-points, bands at 18 k-points) on 16 vCPUs (AMD EPYC), summing to 6.4 min.", "r²SCAN single point with band energies, 2 runs (8 atoms, bands at 1 k-point): 8 s (32 k-points) and 10 s (75 k-points) on 4 vCPUs (AMD EPYC).", "HSE06 single point with band energies (8 atoms, 75 k-points, bands at 3 k-points): 33 s on 16 vCPUs (AMD EPYC).", "HSE06 single point, 4 runs (cell with vacuum): from 5.2 min (24 atoms, 9 k-points) to 13 min (48 atoms, 3 k-points) on 16 vCPUs (AMD EPYC), summing to 35 min.", "HSE06 single point, unfinished (48 atoms, 6 k-points, cell with vacuum): 5.0 h on 16 vCPUs (AMD EPYC).", "Together these used 100 vCPU-hours.", "These runs were for 5 cuts of its faces together."]}}